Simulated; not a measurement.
{"property": "XPS core-level shifts at a defect", "host": "monoclinic HfO₂", "formula": "HfO2", "space_group": "P2_1/c", "defect": "N on a site of O next to an interstitial Li", "symbol": "N_O–Li_i(0)", "charge": 0, "series": ["Core-level shifts of N in monoclinic HfO₂", "Core-level shifts of Li in monoclinic HfO₂", "Core-level shifts of the host's atoms around a guest on a site of O next to an interstitial Li in monoclinic HfO₂"], "method": "Every value is calculated by DFT, and not measured, in the plane-wave PAW program VASP 6.6.1. The cell has 144 sites, on a lattice from r²SCAN in our DFT code, with one mean-value k-point, a cutoff of 410 eV and the PAW files Hf_sv_GW, Li_GW, N and O. The start is the lowest state of this charge in an earlier search of many sites, shapes and spins, in r²SCAN and HSE06. Its relaxation is in the meta-GGA r²SCAN, as a closed shell. That state's bonds, charges and core levels are used to choose at most three atoms, within 5.5 Å of the defect. On that structure, r²SCAN, the screened hybrid HSE06 and the GGA PBEsol give each one's binding energy as the difference of two total energies (ΔSCF), without and with a whole core hole. Its electron leaves the cell, the valence electrons relax, and the atoms and the other core electrons are held. The hole has no spin, and there is no spin–orbit coupling. Such an energy holds a constant of the PAW file, so only its shift is given, from a reference in the same supercell. Our own code aligns each cell with the perfect one by its far atoms' core levels, and takes out the potential of a charged defect's images, as Kumagai and Oba's point charges (Phys. Rev. B 89, 195205) in the crystal's calculated static permittivity. Bader charges are from critic2, with the smooth valence density summed in the whole density's basins, so they can differ from all-electron ones. The warm-ups start from neutral atoms' density, which in a charged cell draws a harmless warning from VASP's mixer (BRMIX).", "definitions": "A positive shift is to a higher binding energy. It's that between two peaks of one sample, with one Fermi level, in the limit of few defects. A defect that moves the Fermi level also moves all the peaks together, which isn't counted. A charged defect's own potential is counted, with no screening by free carriers or by a nearby defect of the other sign. The initial-state part is from the Kohn–Sham core level in the ground state, and the screening part is the rest, which is negative where the electrons screen the hole better than at the reference. The final state is the one that an SCF with a closed shell reached, and there are no satellites, widths or intensities. Few atoms lie beside a dilute defect, so a shift doesn't show that its peak could be seen. A small v is a vacancy.", "lab_check": "This method missed its lab check, whose mark was a mean miss of 25%. On 36 shifts of a host's atom with one or two known bonds changed, r²SCAN's mean miss was 0.63 eV, or 56% of the measured shifts' mean size (59% in HSE06 and 52% in PBEsol). Of the 34 that were measured at 0.3 eV or more, it gave 33 the right sign and 1 almost no shift, but it gave the smaller shift of Si–H in silicon the wrong sign. All are lines of O, C, Si, Ge or As, so no metal's line was checked, and none was measured at a lone defect in a bulk crystal. They are of the same bond at a surface, at an interface or in a film, where its strain, screening and charge differ. Our shift was too large in 13 of the 14 where our defect was charged (mostly O–H), and too small in 15 of the 22 where it was neutral. On 6 shifts between two forms of a guest, mostly in heavily doped or implanted samples, r²SCAN's mean miss was 2.55 eV (89%), with every sign right. Most of that miss is from two shifts in SiO₂ between forms of opposite charge, which it made about 2.5 times too large.", "known_error": "In our tests in r²SCAN, a cell about twice as large moved 35 shifts at 16 charged defects by a mean 0.02 eV (1.5% of their mean size) and at most 0.08, and 12 shifts at 6 neutral ones by a mean 0.04 eV (6%) and at most 0.15, at a deep defect in silicon. A cutoff of 600 eV with harder PAW files for the light elements moved 20 shifts by a mean 0.01 eV (0.7%). Like atoms' core levels in the perfect cells differ by up to 0.04 eV, and mostly by under 0.01, so a shift of under 0.1 eV means little. Searching 61 defects again, with three times the random moves, found a lower state at 7 of their 183 stable charges (4%).", "notes": ["In our tests on a few gas molecules, this PAW file for Hf, with its frozen core, made Hf 4f shifts from the HfO₂ molecule's line about 0.3 eV (19%) larger than all-electron ΔSCF's in PySCF."], "lines": [{"line": "N 1s", "atom": "N1", "which": "the defect's own N", "neighbours_in_r²SCAN": "1 Li at 2.09 Å, 4 Hf at 2.14 to 2.22 Å and 3 O at 2.61 to 2.68 Å", "Bader_charge_in_r²SCAN_e": -1.75, "against": "the line of N_O(-1) in the same crystal", "shift_eV": {"r²SCAN": 0.36, "HSE06": 0.39, "PBEsol": 0.36}, "agreement_between_methods": "The three methods agree on the sign. They span 0.03 eV, or 8% of their mean size.", "parts_in_r²SCAN_eV": {"initial_state": 0.39, "screening": -0.03}, "alignment_and_images_included_in_r²SCAN_eV": 0.19, "reference_sites_in_r²SCAN": [{"neighbours": "4 Hf at 2.10 to 2.17 Å and 4 O at 2.57 to 2.70 Å", "Bader_charge_e": -1.7}]}, {"line": "Li 1s", "atom": "Li2", "which": "the defect's own Li", "neighbours_in_r²SCAN": "4 O at 1.82 to 2.15 Å, 1 N at 2.09 Å and 3 Hf at 2.40 to 2.81 Å", "Bader_charge_in_r²SCAN_e": 0.82, "against": "the line of Li_Hf(-3) in the same crystal", "shift_eV": {"r²SCAN": 0.6, "HSE06": 0.52, "PBEsol": 0.47}, "agreement_between_methods": "The three methods agree on the sign. They span 0.13 eV, or 25% of their mean size.", "parts_in_r²SCAN_eV": {"initial_state": 1.45, "screening": -0.85}, "alignment_and_images_included_in_r²SCAN_eV": 0.73, "reference_sites_in_r²SCAN": [{"neighbours": "6 O at 1.94 to 2.52 Å", "Bader_charge_e": 0.89}]}, {"line": "Hf 4f", "atom": "Hf6", "which": "the Hf whose bonds the defect changes most, or one of several such, which is on or near a site of its own, 2.1 Å from the nearest part of the defect", "neighbours_in_r²SCAN": "6 O at 2.10 to 2.28 Å, 1 N at 2.14 Å and 1 Li at 2.40 Å", "Bader_charge_in_r²SCAN_e": 2.56, "against": "the line of Hf in the perfect crystal", "shift_eV": {"r²SCAN": -0.44, "HSE06": -0.45, "PBEsol": -0.42}, "agreement_between_methods": "The three methods agree on the sign. They span 0.03 eV, or 7% of their mean size.", "parts_in_r²SCAN_eV": {"initial_state": -0.3, "screening": -0.14}, "alignment_and_images_included_in_r²SCAN_eV": 0.01, "reference_sites_in_r²SCAN": [{"neighbours": "7 O at 2.04 to 2.25 Å", "Bader_charge_e": 2.65}]}], "structure_in_r²SCAN": {"shape": "One N lies on a 4-fold site of O, with 1 Li at 2.09 Å, 4 Hf at 2.14 to 2.22 Å and 4 O at 2.61 to 2.74 Å. One Li lies between the sites, with 4 O at 1.82 to 2.15 Å, 1 N at 2.09 Å and 3 Hf at 2.40 to 2.81 Å. Those two atoms are 2.09 Å apart. The site of O that holds N is of kind 1 of 2, which has 4 Hf at 2.14 to 2.25 Å in the perfect crystal.", "largest_force_eV_per_Å": 0.02, "triplet_above_the_closed_shell_at_this_structure_and_k_point_eV": 4.42, "nearest_and_most_shifted_atoms": {"columns": "atom, x, y and z (Å from the defect's middle), Bader charge (e), and initial-state shift (eV; Hf 4f, Li 1s, N 1s and O 1s) from its own site in the perfect crystal, or for one of the defect's own atoms from its reference", "rows": ["N1 -0.918 -0.464 0.176 -1.75 +0.39", "Li2 0.918 0.464 -0.176 +0.82 +1.45", "O3 1.851 -0.981 -0.763 -1.34 +0.16", "O4 1.279 1.540 -1.680 -1.35 +0.14", "O5 1.372 -0.094 1.827 -1.33 +0.01", "Hf6 -0.489 0.970 1.702 +2.56 -0.30", "O7 0.835 2.359 0.841 -1.33 +0.07", "Hf8 -2.506 -1.596 1.140 +2.61 -0.21", "Hf9 -2.090 0.509 -1.411 +2.60 -0.28", "Hf10 0.047 -2.073 -1.002 +2.61 -0.17", "Hf11 3.118 0.513 -1.520 +2.62 +0.11", "O12 -1.527 2.070 -0.008 -1.35 -0.08", "O13 -3.322 -0.973 -0.732 -1.29 -0.09", "O14 -0.527 -0.612 -2.467 -1.36 -0.04", "O15 -1.443 -0.574 2.861 -1.35 +0.10", "O16 -1.482 -3.216 -0.031 -1.35 +0.00", "O17 4.084 2.066 -2.661 -1.35 +0.17", "O18 4.614 -0.619 -2.458 -1.35 +0.14"]}, "references": {"Li_Hf(-3)": "One Li lies on a 7-fold site of Hf, with 6 O at 1.94 to 2.52 Å.", "N_O(-1)": "One N lies on a 4-fold site of O, with 4 Hf at 2.10 to 2.17 Å and 4 O at 2.57 to 2.70 Å. The site of O that holds N is of kind 1 of 2, which has 4 Hf at 2.14 to 2.25 Å in the perfect crystal."}, "primitive_cell_Å": ["5.1136 0.0000 -0.0068", "0.0000 5.1816 0.0000", "-0.8647 0.0000 5.2237"], "supercell_matrix": [[-1, 2, -1], [1, 2, 1], [2, -1, -1]], "nearest_image_Å": 12.4}, "run_times": ["r²SCAN relaxation in VASP, with core levels and a triplet's single point, 3 runs (144 to 145 atoms): 472 to 1,049 s each on 16 vCPUs (AMD EPYC, Intel Xeon).", "r²SCAN relaxation of the perfect cell in VASP, with core levels and Bader charges (144 atoms): 341 s on 16 vCPUs (AMD EPYC).", "r²SCAN single point in VASP, and its Bader charges in critic2, 4 runs (144 to 145 atoms): 232 to 330 s each on 16 vCPUs (AMD EPYC, Intel Xeon).", "r²SCAN single points without a core hole and with each, in VASP, from a semilocal warm-up, 5 runs (144 to 145 atoms): 404 to 967 s each on 16 vCPUs (AMD EPYC, Intel Xeon).", "HSE06 single point without a core hole, in VASP, from a semilocal warm-up, 4 runs (144 to 145 atoms): 1,096 to 1,478 s each on 16 vCPUs (AMD EPYC, Intel Xeon).", "HSE06 single point with a core hole, in VASP, from a semilocal warm-up, 8 runs (144 to 145 atoms): 1,099 to 2,184 s each on 16 vCPUs (AMD EPYC, Intel Xeon).", "PBEsol single points without a core hole and with each, in VASP, from a semilocal warm-up, 5 runs (144 to 145 atoms): 310 to 640 s each on 16 vCPUs (AMD EPYC).", "PBEsol single point without a core hole, in VASP, from a semilocal warm-up (144 atoms): 222 s on 16 vCPUs (AMD EPYC)."]}